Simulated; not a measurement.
{"formula": "TiMoAl6", "space_group": "P4/mmm", "property": "plasma frequency and Fermi velocity", "method": {"name": "r²SCAN", "program": "The DFT code and BoltzTraP2 26.3.1", "known_error": "In our tests on 28 metals, its plasma frequencies missed the measured ones by 13% in the median and were mostly too high, most of all in the magnets Fe and FeSn, at 1.7 and 2.6 times the measured."}, "notes": ["BoltzTraP2 interpolated the bands from 165 irreducible k-points. The sums over the Fermi surface are at 300 K, without spin–orbit coupling. The plasma frequency is Drude's, unscreened. All electrons are taken to have one mean free path λ, which isn't calculated. Correlations that make electrons heavier are left out."], "values": {"plasma_frequency_eV": 1.93, "rms_fermi_velocity_1e5_m_per_s": 3.16, "resistivity_times_mean_free_path_1e-16_ohm_m2": 45.7, "lowest_plasma_frequency_eV": 1.91, "highest_plasma_frequency_eV": 1.98, "resistivity_times_mean_free_path_along_best_axis_1e-16_ohm_m2": 45.1, "resistivity_times_mean_free_path_along_worst_axis_1e-16_ohm_m2": 47.0}, "structure": {"cell": {"a": 3.795, "c": 8.414}, "sites": [["Ti", "1a", 0, 0, 0], ["Mo", "1d", 0.5, 0.5, 0.5], ["Al", "1b", 0, 0, 0.5], ["Al", "1c", 0.5, 0.5, 0], ["Al", "4i", 0, 0.5, 0.2482]], "relaxed_in": "r²SCAN", "starting_structure": "a calculated one from the Materials Project"}, "ground_state": {"method": "r²SCAN", "program": "dft", "energy_above_hull_meV_per_atom": 0, "magnetic_order": "none"}, "notes_on_the_results": {"notes": ["The plasma frequency is 1.91 eV in the ab plane and 1.98 along c, with a root mean square of 1.93. On their own k-mesh, these sums have 0.22 states per eV and atom at the Fermi level.", "The resistivity times λ is 45.1 × 10⁻¹⁶ Ω m² in the ab plane and 47.0 along c, with a harmonic mean of 45.7."]}, "run_times": {"this_property": ["r²SCAN single point with band energies, 2 runs (8 atoms, 384 k-points): 10 s (bands at 72 k-points) and 11 s (bands at 165 k-points) on 4 vCPUs (AMD EPYC).", "r²SCAN single point with band energies (8 atoms, 384 k-points, bands at 320 k-points): 10 s on 16 vCPUs (AMD EPYC).", "BoltzTraP2, band interpolation and Boltzmann transport, 2 runs (8 atoms, 4 bands): 3 s (72 irreducible k-points) and 3 s (165 irreducible k-points) on 4 vCPUs (AMD EPYC).", "Together these used 4.5 vCPU-minutes."]}}